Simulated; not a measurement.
{"formula": "TbBi2O4Br", "space_group": "P4/mmm", "property": "point defect", "of": {"defect": "Bi vacancy"}, "method": {"name": "r²SCAN supercell at one k-point, searched from several starting structures in PBEsol, corrected for its size, and set against HSE06's band edges", "program": "VASP 6.6.1, with our DFT code for the band edges and the permittivity, and pydefect 0.10.1 for the correction"}, "notes": ["Charges from +3 to −3 were calculated, in a supercell of 64 atoms whose images lie 11.0 Å apart. There, at one mean-value k-point, away from Γ, VASP relaxed 33 defect structures with PBEsol, and then, with r²SCAN, the best at each charge that the defect held. A relaxation stops, often at its first step in the second functional, once it is predicted to gain under 4 meV more in the first or 8 meV in the second, and that gain is counted. One that runs out of steps may have up to 50 meV left. The size correction (after Kumagai and Oba) uses a static permittivity of 16 to 28 by axis.", "The competing phases have Tb only as trivalent, so a real phase with another valence could raise the defect's least cost.", "At a charge of −1 or above, the vacancy's holes can bond the anions around it in many ways. So further starting structures brought those anions together, or moved one towards the empty site. The most promising new structures, if any, were also relaxed in r²SCAN, and count where it finds them clearly lower. A still lower one isn't ruled out. A real Tb ion may take a hole itself, and turn tetravalent, so a state or level that has holes on other atoms may not be real.", "Br₂ and O₂ are taken as no richer than at 1000 K and 1 bar, and all else is at 0 K.", "The remaining notes are on the crystal's structure and ground state.", "Tb is calculated as trivalent, with its 4f electrons held in the core, so their moment and levels are left out. Its PAW file is pslibrary's, regenerated with an added f projector that was set by agreement with VASP.", "Tb's filled 4f level can really lie above the anions' bands, and narrow the gap greatly.", "The gap in r²SCAN is typically 20 to 30% too narrow, by our tests.", "With spin–orbit coupling a gap in r²SCAN is usually too narrow, so it needn't be nearer the real one than the gap without.", "The ground state's values with spin–orbit coupling are our DFT code's without it, plus the changes that VASP finds in r²SCAN, since our DFT code can't add it with our PAW files that hold 4f electrons in the core."], "caution": "Some of these results are doubtful; see the notes after them.", "structure": {"cell": {"a": 3.886, "c": 9.265}, "sites": [["Tb", "1a", 0, 0, 0], ["Bi", "2h", 0.5, 0.5, 0.2683], ["O", "4i", 0, 0.5, 0.1497], ["Br", "1b", 0, 0, 0.5]], "relaxed_in": "r²SCAN", "starting_structure": "a measured one from the Crystallography Open Database"}, "values": {"host_band_gap_eV": 2.27, "stable_charges": [2, 1, -3], "further_charges_may_be_stable": true, "transition_levels": [{"charges": "+2/+1", "above_valence_band_eV": 0.58, "below_conduction_band_eV": 1.69}, {"charges": "+1/-3", "above_valence_band_eV": 0.9, "below_conduction_band_eV": 1.38}], "formation_energy_with_fermi_level_at_valence_band_top_eV": {"+3": 2.98, "+2": 2.84, "+1": 3.42, "0": 4.34, "-1": 5.6, "-3": 7.0}, "formation_energy_with_fermi_level_in_mid_gap_eV": 3.59, "growth_for_these_energies": {"favours_the_defect": "most", "chemical_potentials_from_elements_at_0_K_eV": {"Bi": -1.97}, "in_equilibrium_with": ["Br₂ gas at 1000 K and 1 bar", "O₂ gas at 1000 K and 1 bar", "solid Tb₂O₃ from the Materials Project"]}, "opposite_growth": {"chemical_potentials_from_elements_at_0_K_eV": {"Bi": 0.0}, "in_equilibrium_with": ["elemental Bi"], "adds_to_formation_energy_eV": 1.97}, "unpaired_electrons": {"+2": 1, "+1": 2, "-3": 0}, "capture_of_a_carrier": {"charge_before": 1, "captures": "electron", "zero_phonon_line_eV": 1.35, "relaxation_energy_eV": 1.46, "mean_phonon_energy_meV": 88, "huang_rhys_factor": null, "classical_barrier_to_nonradiative_capture_eV": 0.0, "emission_peak_if_radiative_eV": null, "emission_width_at_300_K_eV": null}}, "ground_state": {"method": "r²SCAN", "program": "our DFT code", "energy_above_hull_meV_per_atom": 0, "magnetic_order_without_4f_moments": "none"}, "notes_on_the_results": {"notes": ["Aligned by the mean electrostatic potential, HSE06's valence-band top lies 0.41 eV below r²SCAN's, and its conduction-band bottom 0.13 eV above r²SCAN's, whose gap is 1.74 eV with the supercell's settings. These values leave out spin–orbit coupling, which narrows the ground state's gap by 0.18 eV. The 4f electrons of Tb are held in the core, so any band edge, level or trapping that they would bring is left out. Unless it is said below, a deep level stays put while those edges move, so its depth changes by that edge's shift.", "The level (+1/−3) takes more than one electron at once (negative U), and there the charge 0 lies 0.03 eV higher, −1 lies 0.39 eV higher and −2 lies 0.00 eV higher with its hole self-trapped (and its self-interaction taken out).", "At a charge of −3, its 4 nearest O (at first 2.23 Å away) move about 0.3 Å outwards. At a charge of +1, with two unpaired electrons and 90% of the atoms' spin on two O, one O atom nearby moves 1.0 Å towards the site, and then has 1 O at 1.23 Å, while one other O atom moves 1.0 Å towards the site. At a charge of +2, with one unpaired electron and 88% of the atoms' spin on three O, one O atom nearby moves 2.5 Å, into the empty site, and then has 2 O at 1.35 to 1.37 Å.", "At a charge of +3 it or the atoms near it can rearrange, but the best such structure that was found misses being stable by 0.14 eV where it comes nearest: one O atom nearby moves 2.2 Å, into the empty site, and then has 2 O at 1.41 to 1.47 Å, while one other O atom moves 1.5 Å towards the site, and 4 atoms have between them formed 3 O–O bonds of 1.41 to 1.54 Å.", "At a charge of +1 the defect can capture an electron from the conduction-band bottom, which frees 1.35 eV. The atoms then move, by 5.7 amu^½ Å in mass-weighted distance, and give 1.46 eV to phonons, which is more than that, so it gives off no light. Of that relaxation, 0.29 eV is the correction for the cell's size, mostly for the ions' polarisation beyond it. The motion and its forces are only those within the cell. By the forces that set off that motion, the phonons' mean energy is 88 meV, and so the Huang–Rhys factor is 17. The two states' parabolas cross 0.00 eV up, which is the classical barrier to capture without light. Any error in HSE06's gap passes into these energies. This capture is at the level (+1/0), 0.93 eV above the valence-band top and 1.35 eV below the conduction-band bottom. That isn't among the levels above, since the state at a charge of 0 misses being stable by 0.03 eV where it comes nearest. In that state, with one unpaired electron and 88% of the atoms' spin on two O, one O atom nearby moves 1.3 Å towards the site, and then has 1 O at 1.38 Å. Stiff modes rule the phonons' mean energy, and far softer ones the atoms' motion, so that Huang–Rhys factor can't be trusted. In our tests in GaN, this method's emission peaks were 0.15 to 0.9 eV too low.", "With the Fermi level at the valence-band top, the formation energy is 6.10 eV at a charge of −2. By these runs that charge is never stable.", "The size correction reaches 1.8 eV, so the energy at a charge of −3 is less sure. Each charge's spin was chosen at a k-point that splits degenerate levels, and in PBEsol unless another came close there, so a higher one may be the true one. Only the nearest neighbours are listed, so longer bonds may be left out.", "The remaining notes are on the crystal's structure and ground state.", "The ground state's band edges weren't searched for again with spin–orbit coupling, so its gap with that may be too wide."], "on_the_method": {"known_error": "This sort of defect wasn't checked systematically, but donors' levels deeper than 0.1 eV were 0.4 eV from measured ones on average, and anion vacancies' 0.6 eV; formation energies were 0.5 eV off for Schottky and Frenkel pairs, nearly all in halides, and a like calculation of neutral oxygen vacancies was 0.8 eV off."}}, "run_times": {"this_property": ["Our DFT code, r²SCAN single point, 2 runs (8 atoms): 11 s (72 k-points) and 13 s (256 k-points) on 4 vCPUs (Intel Xeon).", "Our DFT code, HSE06 single point with band energies (8 atoms, 72 k-points, bands at 2 k-points): 33 s on 16 vCPUs (Intel Xeon).", "Our DFT code, r²SCAN single point with band energies (8 atoms, 128 k-points, bands at 4 k-points): 14 s on 4 vCPUs (Intel Xeon).", "Our DFT code, r²SCAN DFPT Γ-point phonons, permittivity and Born charges with their ground state (8 atoms, 100 k-points, 400-point k-mesh for the field's response in a reduced basis, 1,176-point k-mesh for the sum of the electric susceptibility): 80 s on 16 vCPUs (AMD EPYC).", "pydefect, finite-size charge corrections, 42 runs: 1 to 5 s each on 4 vCPUs (AMD EPYC), summing to 95 s.", "Its runs, timed or not, include those on the perfect crystal, and any on an element, but not those behind its hull of competing phases."]}}